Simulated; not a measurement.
{"formula": "Cs8Sb2Se", "space_group": "Immm", "property": "spin–orbit splittings at the band edges", "method": {"name": "r²SCAN with spin–orbit coupling", "program": "dft", "known_error": "In our tests on 11 semiconductors with no atom heavier than tellurium, r²SCAN's split-off energies were typically 5% under the measured ones (in Carrier and Wei, arXiv:cond-mat/0403409), while its gaps are usually too narrow, and its spin splittings have had only one test against measurement (Sakano et al., arXiv:1205.3005)."}, "notes": ["The bands, and so the gap, were made self-consistent with spin–orbit coupling, with no atom moved.", "The crystal has an inversion, which with time reversal keeps every level twofold, so no band's spins are split.", "Coordinates of k are in the reciprocal axes of the conventional cell.", "The remaining notes are on the crystal's structure and ground state.", "Without spin–orbit coupling, a narrow gap in r²SCAN+rVV10 of a compound of Sb, Te, Hg or Tl can be too wide as well as too narrow."], "structure": {"cell": {"a": 6.332, "b": 8.668, "c": 19.121}, "sites": [["Cs", "4g", 0, 0.2556, 0], ["Cs", "4i", 0, 0, 0.1905], ["Cs", "8l", 0, 0.2435, 0.356], ["Sb", "4j", 0.5, 0, 0.3213], ["Se", "2b", 0, 0.5, 0.5]], "relaxed_in": "r²SCAN+rVV10", "starting_structure": "a calculated one from the Alexandria database"}, "values": {"r²SCAN_gap_without_the_coupling_eV": 0.85, "r²SCAN_gap_with_the_coupling_eV": 0.8, "valence_top_at": "near k = (0.4, 0, 0.98)", "conduction_bottom_at": "Γ", "valence_spin_splitting_meV": 0, "valence_spin_splitting_coefficient_α_eV_Å": 0, "conduction_spin_splitting_meV": 0, "conduction_spin_splitting_coefficient_α_eV_Å": 0}, "ground_state": {"method": "r²SCAN+rVV10", "program": "dft", "energy_above_hull_meV_per_atom": 14, "magnetic_order": "none"}, "notes_on_the_results": {"notes": ["Without the coupling, neither edge is a threefold level that lies clear of the other bands, so no split-off energy is given."]}, "run_times": {"this_property": ["r²SCAN single point, 2 runs (11 atoms): 18 s (24 k-points) and 32 s (72 k-points) on 4 vCPUs (Intel Xeon).", "r²SCAN single point with band energies (11 atoms, 48 k-points, bands at 63 k-points): 32 s on 16 vCPUs (Intel Xeon).", "r²SCAN single point with band energies, 2 runs (11 atoms, 48 k-points): 28 s (bands at 17 k-points) and 30 s (bands at 10 k-points) on 4 vCPUs (Intel Xeon).", "r²SCAN+SOC single point with band energies (11 atoms, 36 k-points, with a search for the band edges over many further k-points): 27 s on 16 vCPUs (Intel Xeon).", "Together these used 23 vCPU-minutes."]}}